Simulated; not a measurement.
{"formula": "ScPd2Ge", "space_group": "Cmcm", "property": "relaxed structure and formation energy", "method": {"name": "r²SCAN", "program": "dft", "known_error": "On alloys and other crystals with few anions or none in our tests, it missed measured formation enthalpies by 0.05 eV per atom and volumes by 1.5% on average. Its competing phases and elements may have used any of our builds. Put on one zero, their energies agreed within 0.13 meV per atom in nine of ten, but about one magnetic run in fifty ended in another state."}, "notes": ["A learned potential took the relaxation's first steps, and DFT finished it. No distortion of lower symmetry was looked for, except any that an order of spins or orbitals brings, so the crystal may be unstable against one.", "The hull is built from a list of measured and predicted phases of these elements, in the same method. Most of those were relaxed by a learned potential and then loosely by DFT, which in a few left the potential's cell as it was.", "In our tests the cohesive energies of 22 transition metals missed by 0.4 eV per atom on average, and a compound carries its elements' errors in proportion.", "The states at the Fermi level are averaged over about 0.1 eV.", "The formation energy is relative to hcp Sc (ferromagnetic in r²SCAN, unlike the real metal; the moments lower that metal by about 40 meV per Sc atom), fcc Pd (ferromagnetic in r²SCAN, unlike the real metal; the moments lower that metal by about 10 meV per Pd atom) and diamond Ge."], "caution": "Some of these results are doubtful; see the notes after them.", "values": {"formation_energy_eV_per_atom": -0.849, "energy_above_hull_meV_per_atom": 28, "cohesive_energy_eV_per_atom": 4.88, "band_gap_eV": 0.0, "states_at_fermi_level_per_eV_per_atom": 0.39, "unenhanced_sommerfeld_coefficient_mJ_per_K2_per_mol_of_atoms": 0.92, "density_g_per_cm3": 8.28, "volume_Å3_per_atom": 16.57, "magnetic_order": "none", "dimensions_of_bonding": 3, "is_polar": false, "nearest_neighbours_Å": {"Pd–Ge": 2.52, "Sc–Ge": 2.85}, "neighbours": {"Sc": "3 Ge (1 at 2.85 and 2 at 2.86 Å), 8 Pd (4 at 2.92 and 4 at 2.99 Å) and 4 Sc (2 at 3.64 and 2 at 3.69 Å) [2 more Pd at 3.57 Å]", "Pd": "3 Ge (1 at 2.52 and 2 at 2.54 Å), 4 Pd (1 at 2.82, 1 at 2.83 and 2 at 3.06 Å) and 4 Sc (2 at 2.92 and 2 at 2.99 Å)", "Ge": "6 Pd (2 at 2.52 and 4 at 2.54 Å) and 3 Sc (1 at 2.85 and 2 at 2.86 Å)"}, "shortest_distances_of_other_pairs_Å": {"Ge–Ge": 3.64}, "lowest_mixture_of_other_formulas": [{"formula": "ScPdGe", "space_group": "P-62m", "share_of_atoms": 0.562, "formation_energy_eV_per_atom": -0.973, "structure_is_from": "the Materials Project"}, {"formula": "ScPd5Ge", "space_group": "P4/mmm", "share_of_atoms": 0.438, "formation_energy_eV_per_atom": -0.754, "structure_is_from": "Alexandria"}], "energy_above_that_mixture_meV_per_atom": 28}, "structure": {"cell": {"a": 3.644, "b": 10.125, "c": 7.187}, "sites": [["Sc", "4c", 0, 0.0417, 0.25], ["Pd", "8f", 0, 0.3656, 0.0529], ["Ge", "4c", 0, 0.76, 0.25]], "relaxed_in": "r²SCAN", "before_relaxation": {"source": "a calculated one from the Alexandria database", "space_group": "Cmcm", "cell": {"a": 3.649, "b": 10.216, "c": 7.254}, "sites": [["Sc", "4c", 0, 0.0422, 0.25], ["Pd", "8f", 0, 0.3664, 0.0519], ["Ge", "4c", 0, 0.7607, 0.25]]}}, "notes_on_the_results": {"notes": ["Another structure of this formula, one built by analogy with a form of LuPd₂Ge, in space group Pnma, lies 3 meV per atom above the crystal, which counts as a tie, and has nearly the same volume.", "The relaxed crystal is itself among the listed phases, one from Alexandria.", "No lower state came from starting with parallel or opposed spins."]}, "run_times": {"relaxation_and_ground_state": ["The learned potential PET-MAD, first guess at the structure, which DFT may not use (8 atoms): 14 s on 4 vCPUs (AMD EPYC).", "r²SCAN single point, 8 runs (8 atoms): from 8 s (240 k-points, light settings) to 23 s (750 k-points) on 4 vCPUs (AMD EPYC), summing to 1.9 min.", "r²SCAN single point, 4 runs (16 atoms, spin-polarised, light settings): from 9 s (120 k-points) to 14 s (150 k-points) on 16 vCPUs (AMD EPYC), summing to 46 s.", "r²SCAN relaxation, 2 runs (8 atoms): 9 s (288 k-points, 5 steps) and 18 s (750 k-points, 6 steps) on 16 vCPUs (AMD EPYC).", "r²SCAN single point with band energies (8 atoms, 384 k-points, bands at 295 k-points): 11 s on 16 vCPUs (AMD EPYC).", "Together these used 31 vCPU-minutes."]}}